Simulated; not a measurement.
{"formula": "Re2Al", "space_group": "I4/mmm", "property": "cell", "units": {"volume": "Å³ per atom", "a": "Å", "c": "Å"}, "notes": ["A calculated cell leaves out zero-point and thermal expansion, unless its method names them.", "The starting structure is a calculated one from the Materials Project, with 3 atoms in the primitive cell.", "A method without structure_from relaxed the crystal itself. Its time sums all of its runs on this crystal, with any search of magnetic orders. A method with structure_from starts from that ground state, whose runs its time leaves out, and so does one with relaxed_again_from, which then relaxes the crystal by its own method. Runs on elements and free atoms, which many crystals share, are mostly left out too. Machines differ, so like runs' times can differ severalfold. K-points are counted before symmetry."], "calculated": {"learned potentials": [{"method": "MACE-MPA-0 (a learned potential that was trained on PBE), at its own relaxed structure and not DFT's", "program": "UPET 0.3.1; MACE 0.3.16; ASE 3.30", "calculation": "a look by learned potentials", "values": {"volume": 14.27}, "vCPU_hours": 0.16, "longest_run": "The learned potentials MACE-MPA-0, PET-MAD, PET-OMat and PET-OMATPES, relaxation in each (2 atoms): 25 s on 4 vCPUs (AMD EPYC)", "time_is_shared_with": ["PET-MAD", "PET-OMATPES", "PET-OMat"]}, {"method": "PET-MAD (a learned potential that was trained on r²SCAN), at its own relaxed structure and not DFT's", "program": "UPET 0.3.1; MACE 0.3.16; ASE 3.30", "calculation": "a look by learned potentials", "values": {"volume": 14.19}, "vCPU_hours": 0.16, "longest_run": "The learned potentials MACE-MPA-0, PET-MAD, PET-OMat and PET-OMATPES, relaxation in each (2 atoms): 25 s on 4 vCPUs (AMD EPYC)", "time_is_shared_with": ["PET-OMATPES", "PET-OMat", "MACE-MPA-0"]}, {"method": "PET-OMat (a learned potential that was trained on PBE), at its own relaxed structure and not DFT's", "program": "UPET 0.3.1; MACE 0.3.16; ASE 3.30", "calculation": "a look by learned potentials", "values": {"volume": 14.48}, "vCPU_hours": 0.16, "longest_run": "The learned potentials MACE-MPA-0, PET-MAD, PET-OMat and PET-OMATPES, relaxation in each (2 atoms): 25 s on 4 vCPUs (AMD EPYC)", "time_is_shared_with": ["PET-MAD", "PET-OMATPES", "MACE-MPA-0"]}, {"method": "PET-OMATPES (a learned potential that was trained on r²SCAN), at its own relaxed structure and not DFT's", "program": "UPET 0.3.1; MACE 0.3.16; ASE 3.30", "calculation": "a look by learned potentials", "values": {"volume": 14.23}, "vCPU_hours": 0.16, "longest_run": "The learned potentials MACE-MPA-0, PET-MAD, PET-OMat and PET-OMATPES, relaxation in each (2 atoms): 25 s on 4 vCPUs (AMD EPYC)", "time_is_shared_with": ["PET-MAD", "PET-OMat", "MACE-MPA-0"]}], "the local density approximation": [{"method": "LDA", "program": "our DFT code", "values": {"volume": 13.84, "a": 2.954, "c": 9.517}, "vCPU_hours": 0.058, "longest_run": "Our DFT code, LDA relaxation (3 atoms, 6,561 k-points, 4 steps): 19 s on 4 vCPUs (Intel Xeon)"}], "GGAs": [{"method": "BLYP", "program": "our DFT code", "values": {"volume": 14.96, "a": 3.03, "c": 9.778}, "vCPU_hours": 0.081, "longest_run": "Our DFT code, BLYP relaxation (3 atoms, 6,561 k-points, 5 steps): 33 s on 4 vCPUs (Intel Xeon)"}, {"method": "PBE", "program": "VASP 6.6.1", "values": {"volume": 14.46, "a": 2.999, "c": 9.646}}, {"method": "PBE", "program": "our DFT code", "values": {"volume": 14.46, "a": 2.998, "c": 9.654}, "vCPU_hours": 0.076, "longest_run": "Our DFT code, PBE relaxation (3 atoms, 6,561 k-points, 5 steps): 31 s on 4 vCPUs (Intel Xeon)"}, {"method": "PBEsol", "program": "our DFT code", "values": {"volume": 14.1, "a": 2.972, "c": 9.577}, "vCPU_hours": 0.06, "longest_run": "Our DFT code, PBEsol relaxation (3 atoms, 6,561 k-points, 4 steps): 19 s on 4 vCPUs (Intel Xeon)"}, {"method": "revPBE", "program": "our DFT code", "values": {"volume": 14.6, "a": 3.007, "c": 9.69}, "vCPU_hours": 0.062, "longest_run": "Our DFT code, revPBE relaxation (3 atoms, 6,561 k-points, 5 steps): 20 s on 4 vCPUs (Intel Xeon)"}, {"method": "RPBE", "program": "our DFT code", "values": {"volume": 14.65, "a": 3.01, "c": 9.703}, "vCPU_hours": 0.068, "longest_run": "Our DFT code, RPBE relaxation (3 atoms, 6,561 k-points, 5 steps): 22 s on 4 vCPUs (Intel Xeon)"}], "GGAs with dispersion forces": [{"method": "BEEF-vdW", "program": "VASP 6.6.1", "values": {"volume": 14.47, "a": 3.001, "c": 9.641}}, {"method": "optB86b-vdW", "program": "VASP 6.6.1", "values": {"volume": 14.29, "a": 2.985, "c": 9.619}}, {"method": "optB88-vdW", "program": "VASP 6.6.1", "values": {"volume": 14.47, "a": 2.997, "c": 9.664}}, {"method": "PBE+D3", "program": "our DFT code", "values": {"volume": 14.1, "a": 2.977, "c": 9.546}, "vCPU_hours": 0.059, "longest_run": "Our DFT code, PBE+D3 relaxation (3 atoms, 6,561 k-points, 4 steps): 20 s on 4 vCPUs (Intel Xeon)"}, {"method": "rev-vdW-DF2", "program": "VASP 6.6.1", "values": {"volume": 14.3, "a": 2.986, "c": 9.622}}, {"method": "revPBE+D3", "program": "our DFT code", "values": {"volume": 13.94, "a": 2.967, "c": 9.496}, "vCPU_hours": 0.068, "longest_run": "Our DFT code, revPBE+D3 relaxation (3 atoms, 6,561 k-points, 4 steps): 21 s on 4 vCPUs (Intel Xeon)"}, {"method": "rVV10", "program": "VASP 6.6.1", "values": {"volume": 14.75, "a": 3.022, "c": 9.689}}, {"method": "vdW-DF-cx", "program": "VASP 6.6.1", "values": {"volume": 14.17, "a": 2.977, "c": 9.596}}, {"method": "vdW-DF2", "program": "VASP 6.6.1", "values": {"volume": 15.26, "a": 3.055, "c": 9.812}}, {"method": "vdW-DF3-opt2", "program": "VASP 6.6.1", "values": {"volume": 14.26, "a": 2.984, "c": 9.614}}], "meta-GGAs": [{"method": "MS2", "program": "VASP 6.6.1", "values": {"volume": 14.03, "a": 2.968, "c": 9.557}}, {"method": "revTPSS", "program": "VASP 6.6.1", "values": {"volume": 14.06, "a": 2.97, "c": 9.559}}, {"method": "r²SCAN", "program": "our DFT code", "values": {"volume": 14.2, "a": 2.984, "c": 9.564}, "vCPU_hours": 0.096, "longest_run": "Our DFT code, r²SCAN single point with density of states (3 atoms, 4,000 k-points): 11 s on 4 vCPUs (AMD EPYC)"}, {"method": "r²SCAN", "program": "VASP 6.6.1", "values": {"volume": 14.17, "a": 2.984, "c": 9.553}}, {"method": "r²SCAN", "program": "ABINIT 10.8.3", "values": {"volume": 14.2, "a": 2.985, "c": 9.566}}, {"method": "r²SCAN+D3", "program": "our DFT code", "values": {"volume": 14.04, "a": 2.975, "c": 9.518}, "vCPU_hours": 0.078, "longest_run": "Our DFT code, r²SCAN+D3 single point (3 atoms, 800 k-points, spin-polarised, light settings): 12 s on 4 vCPUs (Intel Xeon)"}, {"method": "r²SCAN+D4", "program": "our DFT code", "values": {"volume": 14.1, "a": 2.979, "c": 9.537}, "vCPU_hours": 0.082, "longest_run": "Our DFT code, r²SCAN+D4 single point with band energies (3 atoms, 1,125 k-points, bands at 544 k-points): 13 s on 4 vCPUs (Intel Xeon)"}, {"method": "r²SCAN+rVV10", "program": "our DFT code", "values": {"volume": 14.1, "a": 2.978, "c": 9.541}, "vCPU_hours": 0.15, "longest_run": "Our DFT code, r²SCAN+rVV10 relaxation (3 atoms, 6,561 k-points, 5 steps): 19 s on 16 vCPUs (Intel Xeon)"}], "hybrid functionals": [{"method": "B3LYP", "program": "our DFT code", "values": {"volume": 14.54, "a": 3.019, "c": 9.572}, "vCPU_hours": 72, "longest_run": "Our DFT code, B3LYP relaxation (3 atoms, 512 k-points, 6 steps): 1.7 h on 16 vCPUs (Intel Xeon)"}, {"method": "HSE06", "program": "our DFT code", "values": {"volume": 14.1, "a": 2.986, "c": 9.49}, "vCPU_hours": 32, "longest_run": "Our DFT code, HSE06 single point (3 atoms, 512 k-points, spin-polarised): 41 min on 16 vCPUs (Intel Xeon)"}, {"method": "HSE06+D3", "program": "our DFT code", "values": {"volume": 13.64, "a": 2.958, "c": 9.356}, "vCPU_hours": 35, "longest_run": "Our DFT code, HSE06+D3 relaxation (3 atoms, 512 k-points, 5 steps): 57 min on 16 vCPUs (Intel Xeon)"}, {"method": "HSEsol", "program": "our DFT code", "values": {"volume": 13.89, "a": 2.971, "c": 9.441}, "vCPU_hours": 34, "longest_run": "Our DFT code, HSEsol single point (3 atoms, 512 k-points, spin-polarised): 44 min on 16 vCPUs (Intel Xeon)"}, {"method": "PBE0", "program": "our DFT code", "values": {"volume": 14.1, "a": 2.988, "c": 9.478}, "vCPU_hours": 55, "longest_run": "Our DFT code, PBE0 single point (3 atoms, 512 k-points, spin-polarised): 89 min on 16 vCPUs (AMD EPYC)"}, {"method": "r²SCAN0", "program": "our DFT code", "values": {"volume": 13.95, "a": 2.977, "c": 9.446}, "vCPU_hours": 47, "longest_run": "Our DFT code, r²SCAN0 relaxation (3 atoms, 512 k-points, 5 steps): 56 min on 16 vCPUs (AMD EPYC)"}, {"method": "r²SCANh", "program": "our DFT code", "values": {"volume": 14.11, "a": 2.99, "c": 9.472}, "vCPU_hours": 54, "longest_run": "Our DFT code, r²SCANh single point (3 atoms, 512 k-points, spin-polarised): 93 min on 16 vCPUs (AMD EPYC)"}]}, "without_a_value": [{"methods": ["HSE06 in VASP"], "why": "Our set-up doesn't run it."}, {"methods": ["AM05 in VASP"], "why": "Our set-up doesn't run it."}, {"methods": ["LAK in VASP"], "why": "Our set-up doesn't run it."}, {"methods": ["PBEsol in VASP"], "why": "Our set-up doesn't run it."}, {"methods": ["SCAN in VASP"], "why": "Our set-up doesn't run it."}, {"methods": ["r²SCAN-L in VASP"], "why": "Our set-up doesn't run it."}, {"methods": ["OFR2 in VASP"], "why": "Our set-up doesn't run it."}]}